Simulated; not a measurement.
{"formula": "LaNiSi3", "space_group": "Cmmm", "property": "orbital make-up of the electronic states", "method": {"name": "r²SCAN, with Löwdin's projections of the states", "program": "our DFT code", "known_error": "In our tests on 61 crystals, our DFT code and VASP agreed within 0.05 eV on a centre and 1 point on a share nine times in ten, but another choice of orbitals often changes a share by 10 to 60% of itself, and typically moves a centre by 0.1 eV, or by 0.3 for an early metal's d and 0.7 for a metal's p."}, "notes": ["Our DFT code projects the states on free atoms' orbitals, made orthogonal by Löwdin's method, and our own script averages over energy, so counts and shares are approximate.", "A shell's centre is the mean energy of the middle 80% of its filled states, over all its element's atoms, and its marks are the means around their 10% and 90% points. Its count includes its share of the bonds, so a formally empty shell has one too.", "Energies are from the Fermi level, and states are counted down to −12 eV, or −17 for La 5d and Si 3p. A shell may have gaps between its marks, so its centre is a mean and needn't be a level. Weight in a distant band can pull a mark far out, and the centre too.", "Densities of states are of both spins, and are converged to about 5%, except beside narrow peaks and in dips. Those at the Fermi level are averaged over about 0.1 eV, so beside a steep edge they take in its tail.", "The rest of the states lies in shells that aren't named, such as most elements' outer s, or in no orbital, as between the atoms. Most metals' empty p shells aren't projected on, so their neighbours' counts and shares take in part of that weight.", "The d shell of La is wide enough to take in part of the neighbours' states, so its weight in the filled states and at the Fermi level can be too high.", "The f shell of La is empty in the free atom, so its count is mixed in from other states, and its weight in the filled states and at the Fermi level depends much on the projection."], "caution": "The crystal's structure or ground state is in some doubt; see the notes after the results.", "values": {"filled_shells": {"La 5d": {"electrons_per_atom": 2.5, "centre_eV": -2.81, "lower_mark_eV": -8.1, "upper_mark_eV": -0.5}, "La 4f": {"electrons_per_atom": 0.2, "centre_eV": -2.06, "lower_mark_eV": -5.8, "upper_mark_eV": -0.3}, "Ni 3d": {"electrons_per_atom": 8.9, "centre_eV": -2.41, "lower_mark_eV": -3.8, "upper_mark_eV": -1.1}, "Si 3p": {"electrons_per_atom": 2.8, "centre_eV": -3.42, "lower_mark_eV": -8.4, "upper_mark_eV": -0.9}}, "states_at_the_fermi_level_per_eV_per_atom": 0.27, "mean_states_per_eV_per_atom_in_ranges_from_the_fermi_level": {"−1.5 to 0 eV": 0.62, "−0.3 to 0 eV": 0.29, "0 to 0.3 eV": 0.23, "0 to 1.5 eV": 0.29}, "shares_at_the_fermi_level_percent": {"Si 3p": 36, "La 5d": 32, "Ni 3d": 21, "La 4f": 4, "the rest": 8}, "states_at_the_fermi_level_per_eV_per_atom_of_its_element": {"La 5d": 0.43, "La 4f": 0.056, "Ni 3d": 0.29, "Si 3p": 0.16}}, "structure": {"cell": {"a": 4.04, "b": 21.477, "c": 4.121}, "sites": [["La", "4i", 0, 0.1673, 0], ["Ni", "4j", 0, 0.3937, 0.5], ["Si", "4i", 0, 0.4453, 0], ["Si", "4j", 0, 0.0548, 0.5], ["Si", "4j", 0, 0.2825, 0.5]], "relaxed_in": "r²SCAN", "starting_structure": "a calculated one from the Alexandria database"}, "ground_state": {"method": "r²SCAN", "program": "our DFT code", "energy_above_hull_meV_per_atom": 32, "magnetic_order": "none"}, "notes_on_the_results": {"notes": ["Within 1.5 eV of the Fermi level the density of states, per eV and atom and averaged over about 0.1 eV, is highest (0.98) at −1.40 eV. Within 1.5 eV of the Fermi level it is lowest (0.19) at +0.60 eV.", "The remaining notes are on the crystal's structure and ground state.", "Another structure of this formula, one built by analogy with a form of LaCoSi₃, in space group I4mm, lies 30 meV per atom below the crystal."]}, "run_times": {"this_property": ["Our DFT code, r²SCAN single point with density of states (10 atoms, 9×9×9 k-mesh, 4,624-point k-mesh for the density of states): 27 s on 16 vCPUs (AMD EPYC)."]}}